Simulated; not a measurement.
{"formula": "Zn2(BO3)(OH)", "space_group": "P2_1", "property": "effective masses", "method": {"name": "r²SCAN without spin–orbit coupling or phonons, as the bare bands' conductivity masses, averaged over each edge's carriers at 300 K", "program": "The DFT code and BoltzTraP2 26.3.1", "known_error": "In our tests against HSE06 with spin–orbit coupling, r²SCAN's mean masses were 8% off for the electrons of 12 semiconductors and 13% off for the holes of nine, which were mostly too light."}, "notes": ["A carrier's mass is the harmonic mean over directions.", "The distance to the next band is the least at one k-point, among the states within 0.1 eV of the edge.", "Values are capped at 50 mₑ. A heavier mass is only rough, and the interpolation's noise can make it far too light.", "Coordinates of k are in the reciprocal axes of the conventional cell.", "The remaining notes are on the crystal's structure and ground state.", "The gap in r²SCAN is typically 20 to 30% too narrow, by our tests."], "values": {"electron_mass_mₑ": 0.47, "electron_masses_by_direction_mₑ": {"along [10−1]": 0.49, "across that direction": 0.47}, "electron_density_of_states_mass_mₑ": 0.47, "effective_density_of_conduction_states_at_300_K_per_cm3": 8e+18, "conduction_bottom_at": "Γ", "distance_to_the_next_conduction_band_eV": 3.19, "hole_mass_mₑ": 2.5, "hole_masses_by_direction_mₑ": {"along b": 1.3, "along [101]": 2.2, "at 10° from [10−1]": "over 50"}, "hole_density_of_states_mass_mₑ": 9.3, "effective_density_of_valence_states_at_300_K_per_cm3": 7.1e+20, "valence_top_at": "near k = (0.21, 0.36, −0.23)", "distance_to_the_next_valence_band_eV": 0.01}, "structure": {"cell": {"a": 5.668, "b": 4.922, "c": 6.808, "beta": 98.31}, "sites": [["Zn", "2a", 0.0572, 0, 0.1454], ["Zn", "2a", 0.4273, 0.5171, 0.6277], ["H", "2a", 0.0208, 0.6783, 0.5345], ["B", "2a", 0.3268, 0.5021, 0.2078], ["O", "2a", 0.0822, 0.5174, 0.6089], ["O", "2a", 0.1553, 0.6375, 0.0816], ["O", "2a", 0.3456, 0.2243, 0.1922], ["O", "2a", 0.4719, 0.6376, 0.3549]], "relaxed_in": "r²SCAN", "starting_structure": "a calculated one from the Open Quantum Materials Database"}, "ground_state": {"method": "r²SCAN", "program": "dft", "energy_above_hull_meV_per_atom": 9, "magnetic_order": "none"}, "notes_on_the_results": {"notes": ["Holes, whose edge lies at a point near k = (0.21, 0.36, −0.23): 1.34 mₑ along b, 2.18 along [101] and over 130 at 10° from [10−1], with a harmonic mean of 2.48. Their density-of-states mass, with all bands and valleys, is 9.28 mₑ. At the edge's own wavevector, the next band lies 0.32 eV lower. Among the states within 0.1 eV of the edge, that vertical distance falls to about 0.01 eV."]}, "run_times": {"this_property": ["r²SCAN single point with band energies, 5 runs (16 atoms, 48 k-points): from 9 s (bands at 84 k-points) to 19 s (bands at 320 k-points) on 16 vCPUs (AMD EPYC), summing to 71 s.", "r²SCAN single point with band energies (16 atoms, 48 k-points, bands at 1 k-point): 11 s on 4 vCPUs (AMD EPYC).", "BoltzTraP2, band interpolation and Boltzmann transport (16 atoms, 5 bands, 593 irreducible k-points): 7 s on 4 vCPUs (AMD EPYC).", "Together these used 20 vCPU-minutes."]}}